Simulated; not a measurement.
{"formula": "Ca2ScAg2", "space_group": "P4/mbm", "property": "Bader charges", "method": {"name": "r²SCAN, with Bader's analysis of the density", "program": "our DFT code", "known_error": "In our tests on over 100 crystals, our DFT code's and VASP's mean charges of an element differed by 0.01 e in the median, and by about 0.3 e at most, in perchlorates, where our DFT code's match a calculation with all the electrons."}, "notes": ["A Bader charge is not an oxidation state: in a salt it's usually smaller, and in an alloy it also counts how the atoms share the space.", "Our own script averages the atoms' charges, and gives any maximum of the density on a bond between two like atoms of a non-metal or metalloid to those atoms.", "Electrons between the atoms, as in an electride, count as an atom's unless the density has a maximum there."], "values": {"mean_charges_e": {"Ca": 1.33, "Sc": 0.72, "Ag": -1.68}, "mean_basin_volumes_Å3": {"Ca": 15.6, "Sc": 24.9, "Ag": 37.2}}, "structure": {"cell": {"a": 7.656, "c": 4.453}, "sites": [["Ca", "4g", 0.1706, 0.6706, 0], ["Sc", "2b", 0, 0, 0.5], ["Ag", "4h", 0.3693, 0.8693, 0.5]], "relaxed_in": "r²SCAN", "starting_structure": "a calculated one from the Alexandria database"}, "ground_state": {"method": "r²SCAN", "program": "our DFT code", "energy_above_hull_meV_per_atom": 86, "magnetic_order": "none"}, "run_times": {"this_property": ["Our DFT code, r²SCAN single point with Bader charges (10 atoms, 350 k-points): 25 s on 4 vCPUs (AMD EPYC)."]}}